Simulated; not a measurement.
{"formula": "Ti2V2Al3", "space_group": "Cmmm", "property": "plasma frequency and Fermi velocity", "method": {"name": "r²SCAN", "program": "The DFT code and BoltzTraP2 26.3.1", "known_error": "In our tests on 28 metals, its plasma frequencies missed the measured ones by 13% in the median and were mostly too high, most of all in the magnets Fe and FeSn, at 1.7 and 2.6 times the measured."}, "notes": ["BoltzTraP2 interpolated the bands from 831 irreducible k-points. The sums over the Fermi surface are at 300 K, without spin–orbit coupling. The plasma frequency is Drude's, unscreened. All electrons are taken to have one mean free path λ, which isn't calculated. Correlations that make electrons heavier are left out."], "structure": {"cell": {"a": 4.236, "b": 18.603, "c": 2.674}, "sites": [["Ti", "4i", 0, 0.0737, 0], ["V", "4i", 0, 0.2144, 0], ["Al", "2c", 0.5, 0, 0.5], ["Al", "4j", 0, 0.3459, 0.5]], "relaxed_in": "r²SCAN", "starting_structure": "a calculated one from the Alexandria database"}, "values": {"plasma_frequency_eV": 3.69, "rms_fermi_velocity_1e5_m_per_s": 3.12, "resistivity_times_mean_free_path_1e-16_ohm_m2": 12.3, "lowest_plasma_frequency_eV": 2.45, "highest_plasma_frequency_eV": 4.56, "resistivity_times_mean_free_path_along_best_axis_1e-16_ohm_m2": 8.78, "resistivity_times_mean_free_path_along_worst_axis_1e-16_ohm_m2": 21.8}, "ground_state": {"method": "r²SCAN", "program": "dft", "energy_above_hull_meV_per_atom": 62, "magnetic_order": "none"}, "notes_on_the_results": {"notes": ["The plasma frequency is 4.56 eV along c, 3.75 along a and 2.45 along b, with a root mean square of 3.69. On their own k-mesh, these sums have 0.80 states per eV and atom at the Fermi level.", "The resistivity times λ is 8.78 × 10⁻¹⁶ Ω m² along c, 11.9 along a and 21.8 along b, with a harmonic mean of 12.3."]}, "run_times": {"this_property": ["r²SCAN single point with band energies (7 atoms, 432 k-points, bands at 130 k-points): 12 s on 4 vCPUs (AMD EPYC).", "r²SCAN single point with band energies, 4 runs (7 atoms, 432 k-points): from 7 s (bands at 345 k-points) to 9 s (bands at 831 k-points) on 16 vCPUs (AMD EPYC), summing to 31 s.", "BoltzTraP2, band interpolation and Boltzmann transport, 3 runs (7 atoms, 6 bands): from 5 s (130 irreducible k-points) to 8 s (831 irreducible k-points) on 4 vCPUs (AMD EPYC), summing to 18 s.", "Together these used 10 vCPU-minutes."]}}